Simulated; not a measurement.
{"formula": "Cs2SrCaSb2", "space_group": "P-4m2", "property": "refractive index and optical absorption", "method": {"name": "r²SCAN+rVV10 by independent particles, moved to HSE06's gap, without excitons, local fields, phonons or spin–orbit coupling", "program": "dft", "known_error": "In our tests on 54 crystals with direct gaps over 1.2 eV, it missed the refractive index measured below the gap by 3% on average, while Abbe numbers were about a quarter too high, and absorption near the edge was often only half the measured."}, "notes": ["If p, d or f levels of Sb form a band edge, spin–orbit coupling mixes them, which can brighten a weak or forbidden transition, though not one that parity forbids.", "The onsets share the error of HSE06's gap. In our tests on 150 semiconductors to which it gave 1 to 4 eV, HSE06 missed the measured gap by 0.3 eV on average, and was up to about 1 eV too narrow in ionic ones.", "The remaining notes are on the crystal's structure and ground state.", "The gap in r²SCAN+rVV10 is typically 20 to 30% too narrow, by our tests."], "caution": "Some of these results are doubtful; see the notes after them.", "values": {"refractive_index_at_long_wavelengths": 2.44, "electronic_permittivity": 5.97, "refractive_index_at_589_nm": 2.89, "refractive_index_at_589_nm_by_polarisation": {"across c": 2.87, "along c": 2.94}, "birefringence_at_long_wavelengths": 0.015, "birefringence_at_589_nm": 0.074, "abbe_number": null, "onset_of_direct_absorption_at_1_per_μm_eV": 2.39, "onset_above_band_gap_eV": 0.21, "onset_of_direct_absorption_at_10_per_μm_eV": 2.55, "direct_absorption_at_589_nm_per_μm": 0, "efficiency_of_an_ideal_solar_cell_0.5_μm_thick_by_direct_absorption_percent": 13.5}, "structure": {"cell": {"a": 5.542, "c": 8.771}, "sites": [["Cs", "2g", 0, 0.5, 0.3679], ["Sr", "1a", 0, 0, 0], ["Ca", "1b", 0.5, 0.5, 0], ["Sb", "2g", 0, 0.5, 0.8078]], "relaxed_in": "r²SCAN+rVV10", "starting_structure": "a calculated one from the Open Quantum Materials Database"}, "ground_state": {"method": "r²SCAN+rVV10", "program": "dft", "energy_above_hull_meV_per_atom": 10, "magnetic_order": "none"}, "notes_on_the_results": {"notes": ["Every transition is moved up by 0.26 eV, which makes the least direct gap 2.27 eV, as in HSE06. The band gap in HSE06 is 2.18 eV, and without phonons nothing is absorbed between the two.", "The transition across r²SCAN+rVV10's least direct gap, at Γ, is weak: its Kane energy 2|p|²/m is 0.19 eV, as a mean over polarisations (0.29 across c and 0.00 along c). That is summed over the 2 transitions within about 0.03 eV of the lowest. The first transition at that point whose mean Kane energy is 1 eV or more lies 0.17 eV higher.", "The polarisations' onsets lie close together: their spread, from where one reaches 1 per μm to where all do, is 0.03 eV.", "Up to 9 eV, the mean ε₂, smoothed by 0.1 eV, has peaks of 10 at 3.3 eV, 10 at 4.0 eV and 2.6 at 6.4 eV.", "The mean index rises by 0.6196 from 656 to 486 nm, for an Abbe number of 3.1, which doesn't count, since the crystal absorbs at or near those wavelengths.", "Sunlight (AM1.5G) offers 11.0 mA/cm² above the band gap of 2.18 eV, of which a film 500 nm thick on a mirror, with no reflection at its front, absorbs 7.9 by direct transitions. With only the radiative loss of a perfect absorber with that gap, a film's efficiency would be 13.5%.", "Spin–orbit coupling, which is left out, narrows the least direct gap by 0.14 eV, and may move the onsets by as much."]}, "run_times": {"this_property": ["HSE06 single point with band energies (6 atoms, 32 k-points, bands at 1 k-point): 14 s on 16 vCPUs (Intel Xeon).", "r²SCAN+rVV10 single point with independent-particle optics (6 atoms, 64 k-points, 89 bands, k·p interpolation between the k-points): 48 s on 4 vCPUs (Intel Xeon).", "r²SCAN+rVV10 single point with independent-particle optics (6 atoms, 64 k-points, 1 k-point for the optics, 25 empty bands): 23 s on 4 vCPUs (Intel Xeon).", "Together these used 8.5 vCPU-minutes."]}}